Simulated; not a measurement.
{"formula": "SrRuN3", "space_group": "P2/m", "property": "orbital make-up of the electronic states", "method": {"name": "r²SCAN, with Löwdin's projections of the states", "program": "our DFT code", "known_error": "In our tests on 61 crystals, our DFT code and VASP agreed within 0.05 eV on a centre and 1 point on a share nine times in ten, but another choice of orbitals often changes a share by 10 to 60% of itself, and typically moves a centre by 0.1 eV, or by 0.3 for an early metal's d and 0.7 for a metal's p."}, "notes": ["Our DFT code projects the states on free atoms' orbitals, made orthogonal by Löwdin's method, and our own script averages over energy, so counts and shares are approximate.", "A shell's centre is the mean energy of the middle 80% of its filled states, over all its element's atoms, and its marks are the means around their 10% and 90% points. Its count includes its share of the bonds, so a formally empty shell has one too.", "What a shell has below the lowest energy that is counted, as in the 2s bands of N, O and F, is left out, so its count can be short.", "Energies are from the Fermi level, and states are counted down to −12 eV. A shell may have gaps between its marks, so its centre is a mean and needn't be a level. Weight in a distant band can pull a mark far out, and the centre too.", "Densities of states are of both spins, and are converged to about 5%, except beside narrow peaks and in dips. Those at the Fermi level are averaged over about 0.1 eV, so beside a steep edge they take in its tail.", "The rest of the states lies in shells that aren't named, such as most elements' outer s, or in no orbital, as between the atoms. Most metals' empty p shells aren't projected on, so their neighbours' counts and shares take in part of that weight.", "The empty d shell of Sr is projected on for the shares, and not for the counts.", "The d shell of Sr is wide enough to take in part of the neighbours' states, so its weight at the Fermi level can be too high."], "structure": {"cell": {"a": 5.62, "b": 3.772, "c": 7.297, "beta": 109.15}, "sites": [["Sr", "2m", 0.1726, 0, 0.8025], ["Ru", "2n", 0.3186, 0.5, 0.1841], ["N", "1b", 0, 0.5, 0], ["N", "1e", 0.5, 0.5, 0], ["N", "2n", 0.2495, 0.5, 0.4156], ["N", "2n", 0.3002, 0.5, 0.5891]], "relaxed_in": "r²SCAN", "starting_structure": "a calculated one from the Alexandria database"}, "values": {"filled_shells": {"Ru 4d": {"electrons_per_atom": 6.5, "centre_eV": -3.2, "lower_mark_eV": -6.9, "upper_mark_eV": -0.9}, "N 2p": {"electrons_per_atom": 3.6, "centre_eV": -5.52, "lower_mark_eV": -8.5, "upper_mark_eV": -1.2}}, "states_at_the_fermi_level_per_eV_per_atom": 0.34, "mean_states_per_eV_per_atom_in_ranges_from_the_fermi_level": {"−1.5 to 0 eV": 0.39, "−0.3 to 0 eV": 0.26, "0 to 0.3 eV": 0.36, "0 to 1.5 eV": 0.32}, "shares_at_the_fermi_level_percent": {"Ru 4d": 44, "N 2p": 43, "Sr 4d": 7, "the rest": 6}, "states_at_the_fermi_level_per_eV_per_atom_of_its_element": {"Sr 4d": 0.12, "Ru 4d": 0.74, "N 2p": 0.24}}, "ground_state": {"method": "r²SCAN", "program": "our DFT code", "energy_above_hull_meV_per_atom": 60, "magnetic_order": "none"}, "notes_on_the_results": {"notes": ["Within 1.5 eV of the Fermi level the density of states, per eV and atom and averaged over about 0.1 eV, is highest (0.49) at −1.05 eV. Within 1.5 eV of the Fermi level it is lowest (0.23) at −0.20 eV."]}, "run_times": {"this_property": ["Our DFT code, r²SCAN single point with density of states, 2 runs (10 atoms, 350 k-points, 2,210-point k-mesh for the density of states): 25 to 28 s each on 16 vCPUs (AMD EPYC).", "Of these, the runs added for the analysis of the shells (methods run: r²SCAN) used 7.5 vCPU-minutes.", "Of these, the runs added for the analysis of the Fermi level (methods run: r²SCAN) used 6.7 vCPU-minutes.", "A calculation may also rest on runs that weren't added for it."]}}